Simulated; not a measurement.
{"formula": "Rh5Pt", "space_group": "Amm2", "property": "relaxed structure and formation energy", "method": {"name": "r²SCAN", "program": "dft", "known_error": "On alloys and other crystals with few anions or none in our tests, it missed measured formation enthalpies by 0.05 eV per atom and volumes by 1.5% on average. Its competing phases and elements may have used any of our builds. Put on one zero, their energies agreed within 0.13 meV per atom in nine of ten, but about one magnetic run in fifty ended in another state."}, "notes": ["A learned potential took the relaxation's first steps, and DFT finished it. No distortion of lower symmetry was looked for, except any that an order of spins or orbitals brings, so the crystal may be unstable against one.", "The values with spin–orbit coupling rest on a further run, with no atom moved and the spins started along c. All the others leave it out.", "The hull is built from a list of measured and predicted phases of these elements, in the same method. Most of those were relaxed by a learned potential and then loosely by DFT, which in a few left the potential's cell as it was.", "In our tests the cohesive energies of 22 transition metals missed by 0.4 eV per atom on average, and a compound carries its elements' errors in proportion.", "The states at the Fermi level are averaged over about 0.1 eV.", "A label such as Rh1 counts that element's sites, in the structure's order.", "The formation energy is relative to fcc Rh and fcc Pt.", "The magnetic orders were compared without spin–orbit coupling, which is strong on Rh, and can change which is lowest."], "caution": "Some of these results are doubtful; see the notes after them.", "values": {"formation_energy_eV_per_atom": 0.05, "energy_above_hull_meV_per_atom": 67, "cohesive_energy_eV_per_atom": 5.43, "band_gap_eV": 0.0, "states_at_fermi_level_per_eV_per_atom": 1.7, "unenhanced_sommerfeld_coefficient_mJ_per_K2_per_mol_of_atoms": 4.0, "density_g_per_cm3": 13.99, "volume_Å3_per_atom": 14.04, "magnetic_order": "ferromagnetic", "kind_of_order_is_decided_in_this_method": false, "net_moment_μB_per_formula_unit": 1.81, "formation_energy_with_spin_orbit_eV_per_atom": 0.046, "band_gap_with_spin_orbit_eV": 0.0, "states_at_fermi_level_with_spin_orbit_per_eV_per_atom": 1.68, "dimensions_of_bonding": 3, "is_polar": true, "nearest_neighbours_Å": {"Rh–Rh": 2.66, "Pt–Pt": 2.71}, "neighbours": {"Rh1": "8 Rh (2 at 2.69, 4 at 2.71 and 2 at 2.75 Å) and 4 Pt at 2.72 Å [anticuboctahedron]", "Rh2": "10 Rh (2 at 2.69, 6 at 2.71 and 2 at 2.75 Å) and 2 Pt at 2.71 Å [anticuboctahedron]", "Rh3": "12 Rh (6 at 2.69, 4 at 2.70 and 2 at 2.71 Å) [anticuboctahedron]", "Rh4": "10 Rh (2 at 2.66, 4 at 2.70 and 4 at 2.71 Å) and 2 Pt at 2.74 Å [anticuboctahedron]", "Rh5": "10 Rh (2 at 2.66, 2 at 2.69 and 6 at 2.71 Å) and 2 Pt at 2.73 Å [anticuboctahedron]", "Pt": "2 Pt at 2.71 Å and 10 Rh at 2.71 to 2.74 Å [anticuboctahedron]"}, "lowest_mixture_of_other_formulas": [{"formula": "Rh6Pt", "space_group": "C2/m", "share_of_atoms": 0.778, "formation_energy_eV_per_atom": -0.014, "structure_is_by_analogy": true}, {"formula": "Rh3Pt", "space_group": "I4/mmm", "share_of_atoms": 0.222, "formation_energy_eV_per_atom": -0.023, "structure_is_from": "the Materials Project"}], "energy_above_that_mixture_meV_per_atom": 66}, "structure": {"cell": {"a": 4.418, "b": 2.706, "c": 14.094}, "sites": [["Rh", "2a", 0, 0, 0], ["Rh", "2a", 0, 0, 0.3304], ["Rh", "2a", 0, 0, 0.665], ["Rh", "2b", 0.5, 0, 0.1113], ["Rh", "2b", 0.5, 0, 0.7734], ["Pt", "2b", 0.5, 0, 0.4419]], "relaxed_in": "r²SCAN", "before_relaxation": {"source": "a calculated one from the Alexandria database", "space_group": "Amm2", "cell": {"a": 4.458, "b": 2.726, "c": 14.281}, "sites": [["Rh", "2a", 0, 0, 0], ["Rh", "2a", 0, 0, 0.3309], ["Rh", "2a", 0, 0, 0.6652], ["Rh", "2b", 0.5, 0, 0.1109], ["Rh", "2b", 0.5, 0, 0.774], ["Pt", "2b", 0.5, 0, 0.4421]]}}, "notes_on_the_results": {"notes": ["The crystal lies 67 meV per atom above another structure of this formula, one from Alexandria in space group Cmmm. That structure has a formation energy of −0.017 eV per atom and 14.0 Å³ per atom, and is listed with 6 atoms in its primitive cell. On its own mesh of k-points, that structure's gap is zero in r²SCAN.", "The magnetic order is undecided, since the lowest states are too close to rank with confidence. DFT often gives a metal weak moments that the real one lacks, so this one's may not be real."]}, "run_times": {"relaxation_and_ground_state": ["The learned potential PET-MAD, first guess at the structure, which DFT may not use (6 atoms): 16 s on 4 vCPUs (Intel Xeon).", "r²SCAN single point, 18 runs (6 atoms): from 13 s (360 k-points, light settings) to 99 s (1,080 k-points, spin-polarised) on 4 vCPUs (Intel Xeon), summing to 10 min.", "r²SCAN relaxation (6 atoms, 450 k-points, 6 steps): 21 s on 4 vCPUs (Intel Xeon).", "r²SCAN relaxation (6 atoms, 1,080 k-points, 4 steps): 17 s on 16 vCPUs (Intel Xeon).", "r²SCAN single point with band energies (6 atoms, 1,080 k-points, bands at 415 k-points, spin-polarised): 30 s on 16 vCPUs (Intel Xeon).", "r²SCAN single point with density of states (6 atoms, 288 k-points, 2,304-point k-mesh for the density of states, spin-polarised): 23 s on 16 vCPUs (Intel Xeon).", "r²SCAN+SOC single point with density of states (6 atoms, 288 k-points, 2,304-point k-mesh for the density of states): 70 s on 16 vCPUs (Intel Xeon).", "Together these used 81 vCPU-minutes."]}}